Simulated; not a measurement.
{"formula": "Cu2ZnSnSe4", "space_group": "I-42m", "property": "relaxed structure and ground state", "method": {"name": "LDA", "program": "dft", "in_general": "The crystal is relaxed with density functional theory in a plane-wave PAW code, using LDA, the local density approximation, with spin. DFT starts from a learned potential's guess (PET-MAD or PET-OMat) where that lies near the starting structure, and from the starting structure too where the guess goes far. A few collinear magnetic orders are tried wherever a moment survives, and the relaxation keeps the starting symmetry unless such an order lowers it. All this is at 0 K, for perfectly ordered crystals, without zero-point energy, spin–orbit coupling, a Hubbard U or long-range dispersion forces.", "caveats": ["Its PAW files were made for PBE, and in tests two programs' LDA formation energies typically differed by 0.01 eV per atom, and by 0.02 in oxides."]}, "structure": {"cell": {"a": 5.597, "c": 11.189}, "sites": [["Cu", "4d", 0, 0.5, 0.25], ["Zn", "2a", 0, 0, 0], ["Sn", "2b", 0, 0, 0.5], ["Se", "8i", 0.2387, 0.2387, 0.1365]], "relaxed_in": "LDA", "starting_structure": "a calculated one from the Materials Project", "before_relaxation": {"space_group": "I-42m", "cell": {"a": 5.758, "c": 11.521}, "sites": [["Cu", "4d", 0, 0.5, 0.25], ["Zn", "2a", 0, 0, 0], ["Sn", "2b", 0, 0, 0.5], ["Se", "8i", 0.2409, 0.2409, 0.1352]]}}, "values": {"volume_Å3_per_atom": 21.91, "density_g_per_cm3": 5.94, "formation_energy_eV_per_atom": -0.353, "band_gap_eV": 0.0, "magnetic_order": "none"}, "notes_on_the_results": {"notes": ["Relaxed Cu₂ZnSnSe₄: space group I-42m, 8 atoms in the primitive cell, 21.91 Å³ per atom, 5.94 g/cm³", "Neighbours: Cu has 4 Se at 2.35 Å [CuSe₄ tetrahedron, angles 107 to 115°]. Zn has 4 Se at 2.43 Å [ZnSe₄ tetrahedron, angles 102 to 113°]. Sn has 4 Se at 2.57 Å [SnSe₄ tetrahedron]. Se has 2 Cu at 2.35 Å, 1 Zn at 2.43 Å and 1 Sn at 2.57 Å. The shortest Cu–Zn distance is 3.96 Å, Cu–Sn 3.96 Å, Cu–Cu 3.96 Å and Zn–Sn 3.96 Å.", "Formation energy: −0.353 eV per atom, from fcc Cu (space group Fm-3m), hcp Zn (space group P6_3/mmc), white Sn (space group I4_1/amd; LDA puts this form 18 meV per atom lower than grey Sn) and trigonal Se (space group P3_121).", "Magnetism: no moments. No lower state came from starting with parallel spins.", "Band gap (LDA): none, as the valence and conduction bands overlap, by at least 0.08 eV. The density of states at the Fermi level, averaged over about 0.1 eV, is 0.04 per eV per atom."], "on_the_method": {"caveats": ["This is the stannite ordering. Neutron studies find the kesterite ordering, with Cu and Zn partly mixed."]}}, "run_times": {"this_calculation": ["LDA single point, 5 runs (8 atoms): from 4 s (200 k-points, light settings) to 40 s (200 k-points, spin-polarised, light settings) on 4 vCPUs (AMD EPYC), summing to 91 s.", "LDA relaxation (8 atoms, 245 k-points, 5 steps): 32 s on 4 vCPUs (AMD EPYC).", "LDA single point with band energies, 2 runs (8 atoms, 245 k-points): 10 s (bands at 16 k-points) and 22 s (bands at 114 k-points) on 4 vCPUs (AMD EPYC).", "LDA single point with band energies (8 atoms, 245 k-points, bands at 392 k-points): 16 s on 16 vCPUs (AMD EPYC).", "Together these used 15 vCPU-minutes."]}}